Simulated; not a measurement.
{"formula": "La3Pd4Sn7", "space_group": "C2/m", "property": "Mössbauer parameters", "of": {"nucleus": "119Sn"}, "method": {"name": "r²SCAN", "program": "dft", "known_error": "In our tests its isomer shifts missed 27 measured ones by 0.12 mm/s on average, and its splittings were typically a quarter off, and too large for tin(II)."}, "notes": ["The parameters are for atoms at rest. Velocities are for the γ ray of 23.87 keV. The splitting has the sign of eQVzz, for the excited level's tabulated quadrupole moment Q of −132 mb (Stone, IAEA, INDC(NDS)-0833, 2021). A site's number counts its element's sites in the structure's order.", "The isomer shift is against CaSnO₃ or SnO₂, from the density at the nucleus by a straight line that is fitted to the measured shifts of 27 sites. How well it ranks similar crystals hasn't been tested.", "Spin–orbit coupling is left out, which can move the gradients at and beside Sn. In our tests it moved some heavy elements' by next to nothing, and Bi's in Bi₂Se₃ by over half.", "Where the asymmetry is near 1, the signs and Vzz's axis say little."], "values": {"sites": {"Sn1": {"isomer_shift_mm_per_s": 2.36, "quadrupole_splitting_mm_per_s": -1.49, "Vzz_1e21_V_per_m2": 16.5, "asymmetry": 0.73, "Vzz_axis": "at 43° to its shortest bond (to Pd)"}, "Sn2": {"isomer_shift_mm_per_s": 2.02, "quadrupole_splitting_mm_per_s": -1.42, "Vzz_1e21_V_per_m2": 15.5, "asymmetry": 0.81, "Vzz_axis": "at 88° to its shortest bond (to Pd)"}, "Sn3": {"isomer_shift_mm_per_s": 1.88, "quadrupole_splitting_mm_per_s": -0.34, "Vzz_1e21_V_per_m2": 3.88, "asymmetry": 0.54, "Vzz_axis": "towards a neighbouring Sn"}, "Sn4": {"isomer_shift_mm_per_s": 1.98, "quadrupole_splitting_mm_per_s": 0.91, "Vzz_1e21_V_per_m2": -10.7, "asymmetry": 0.38, "Vzz_axis": "at 28° to its shortest bond (to Pd)"}}, "mean_isomer_shift_mm_per_s": 2.02}, "structure": {"cell": {"a": 17.259, "b": 4.587, "c": 10.263, "beta": 125.29}, "sites": [["La", "2a", 0, 0, 0], ["La", "4i", 0.3243, 0, 0.3233], ["Pd", "4i", 0.131, 0, 0.8666], ["Pd", "4i", 0.3476, 0, 0.7172], ["Sn", "2c", 0, 0, 0.5], ["Sn", "4i", 0.1678, 0, 0.4316], ["Sn", "4i", 0.3154, 0, 0.9447], ["Sn", "4i", 0.4922, 0, 0.2622]], "relaxed_in": "r²SCAN", "starting_structure": "a calculated one from the Alexandria database"}, "ground_state": {"method": "r²SCAN", "program": "dft", "energy_above_hull_meV_per_atom": 31, "magnetic_order": "none"}, "notes_on_the_results": {"notes": ["By Löwdin's projections, Sn1's valence shell holds 1.49 s and 2.52 p electrons, of which the p orbital along the axis of Vzz holds 0.72 electrons, and the two across it 0.90 each on average; Sn2's valence shell holds 1.42 s and 2.71 p electrons, of which the p orbital along the axis of Vzz holds 0.78 electrons, and the two across it 0.96 each on average; Sn4's valence shell holds 1.39 s and 2.72 p electrons, of which the p orbital along the axis of Vzz holds 0.98 electrons, and the two across it 0.87 each on average. These counts move charge from anions to cations, so they compare only between sites with like neighbours, and to about 0.03 electron. In our tests an imbalance of under 0.2 electron followed the gradient poorly. In a few test crystals an s electron was worth about +3.6 mm/s of shift, and a p electron −0.4."]}, "run_times": {"this_property": ["r²SCAN single point with electric field gradients, 2 runs (14 atoms): 28 s (288 k-points) and 33 s (675 k-points) on 16 vCPUs (Intel Xeon).", "r²SCAN single point (14 atoms, 288 k-points): 43 s on 16 vCPUs (Intel Xeon).", "Together these used 28 vCPU-minutes."]}}